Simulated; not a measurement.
{"formula": "La2ScGa", "space_group": "P2_1/m", "property": "plasma frequency and Fermi velocity", "method": {"name": "r²SCAN", "program": "The DFT code and BoltzTraP2 26.3.1", "known_error": "In our tests on 28 metals, its plasma frequencies missed the measured ones by 13% in the median and were mostly too high, most of all in the magnets Fe and FeSn, at 1.7 and 2.6 times the measured."}, "notes": ["BoltzTraP2 interpolated the bands from 5340 irreducible k-points. The sums over the Fermi surface are at 300 K, without spin–orbit coupling. The plasma frequency is Drude's, unscreened. All electrons are taken to have one mean free path λ, which isn't calculated. Correlations that make electrons heavier are left out."], "structure": {"cell": {"a": 6.621, "b": 5.116, "c": 6.945, "beta": 109.47}, "sites": [["La", "2e", 0.1203, 0.25, 0.3767], ["La", "2e", 0.6631, 0.25, 0.7606], ["Sc", "2e", 0.2383, 0.25, 0.8992], ["Ga", "2e", 0.6211, 0.25, 0.2605]], "relaxed_in": "r²SCAN", "starting_structure": "a calculated one from the Alexandria database"}, "values": {"plasma_frequency_eV": 1.87, "rms_fermi_velocity_1e5_m_per_s": 2.33, "resistivity_times_mean_free_path_1e-16_ohm_m2": 36.1, "lowest_plasma_frequency_eV": 1.42, "highest_plasma_frequency_eV": 2.08, "resistivity_times_mean_free_path_along_best_axis_1e-16_ohm_m2": 30.1, "resistivity_times_mean_free_path_along_worst_axis_1e-16_ohm_m2": 59.0}, "ground_state": {"method": "r²SCAN", "program": "dft", "energy_above_hull_meV_per_atom": 59, "magnetic_order": "none"}, "notes_on_the_results": {"notes": ["The plasma frequency is 2.08 eV at 15° from [101], 2.03 along b and 1.42 at 12° from [10−1], with a root mean square of 1.87. On their own k-mesh, these sums have 0.68 states per eV and atom at the Fermi level.", "The resistivity times λ is 30.1 × 10⁻¹⁶ Ω m² at 17° from [101], 30.4 along b and 59.0 at 14° from [10−1], with a harmonic mean of 36.1."]}, "run_times": {"this_property": ["r²SCAN single point with band energies, 11 runs (8 atoms, 200 k-points): from 11 s (bands at 104 k-points) to 44 s (bands at 1,897 k-points) on 16 vCPUs (AMD EPYC), summing to 4.6 min.", "BoltzTraP2, band interpolation and Boltzmann transport, 4 runs (8 atoms, 7 bands): from 3 s (104 irreducible k-points) to 15 s (1,897 irreducible k-points) on 4 vCPUs (AMD EPYC), summing to 25 s.", "BoltzTraP2, band interpolation and Boltzmann transport (8 atoms, 7 bands, 5,340 irreducible k-points): 74 s on 32 vCPUs (AMD EPYC).", "Together these used 1.9 vCPU-hours."]}}